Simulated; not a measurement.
{"formula": "Sr5Te4Se", "space_group": "I4/mmm", "property": "spin–orbit splittings at the band edges", "method": {"name": "r²SCAN with spin–orbit coupling", "program": "dft", "known_error": "In our tests on 11 semiconductors with no atom heavier than tellurium, r²SCAN's split-off energies were typically 5% under the measured ones (in Carrier and Wei, arXiv:cond-mat/0403409), while its gaps are usually too narrow, and its spin splittings have had only one test against measurement (Sakano et al., arXiv:1205.3005)."}, "notes": ["The bands, and so the gap, were made self-consistent with spin–orbit coupling, with no atom moved.", "The crystal has an inversion, which with time reversal keeps every level twofold, so no band's spins are split.", "Coordinates of k are in the reciprocal axes of the conventional cell.", "The remaining notes are on the crystal's structure and ground state.", "The gap in r²SCAN+rVV10 is typically 20 to 30% too narrow, by our tests.", "With spin–orbit coupling a gap in r²SCAN+rVV10 is usually too narrow, so it needn't be nearer the real one than the gap without."], "caution": "Some of these results are doubtful; see the notes after them.", "values": {"r²SCAN_gap_without_the_coupling_eV": 2.14, "r²SCAN_gap_with_the_coupling_eV": 1.87, "valence_top_at": "Γ", "conduction_bottom_at": "zone-boundary point k = (0, 0, 1)", "valence_spin_splitting_meV": 0, "valence_spin_splitting_coefficient_α_eV_Å": 0, "conduction_spin_splitting_meV": 0, "conduction_spin_splitting_coefficient_α_eV_Å": 0}, "structure": {"cell": {"a": 4.664, "c": 32.897}, "sites": [["Sr", "2a", 0, 0, 0], ["Sr", "4e", 0, 0, 0.2], ["Sr", "4e", 0, 0, 0.4043], ["Te", "4e", 0, 0, 0.099], ["Te", "4e", 0, 0, 0.3016], ["Se", "2b", 0, 0, 0.5]], "relaxed_in": "r²SCAN+rVV10", "starting_structure": "a calculated one from the Alexandria database"}, "ground_state": {"method": "r²SCAN+rVV10", "program": "dft", "energy_above_hull_meV_per_atom": 19, "magnetic_order": "none"}, "notes_on_the_results": {"notes": ["Without the coupling, the valence edge at Γ has three levels within 63 meV. With it, the second pair of levels there lies 60 meV lower than the first, and the third 350 meV lower. The closest fit to one threefold level has a split-off energy of 316 meV. That doesn't count as a value, since without the coupling another level lies only 272 meV beyond them, and may be among those pairs.", "Without the coupling, the conduction edge isn't a threefold level that lies clear of the other bands, so it gets no split-off energy."]}, "run_times": {"this_property": ["r²SCAN single point, 2 runs (10 atoms): 7 s (25 k-points) and 17 s (128 k-points) on 4 vCPUs (AMD EPYC).", "r²SCAN single point with band energies, 2 runs (10 atoms, 25 k-points): 17 s (bands at 24 k-points) and 18 s (bands at 49 k-points) on 4 vCPUs (AMD EPYC).", "r²SCAN+SOC single point with band energies (10 atoms, 25 k-points, with a search for the band edges over many further k-points): 12 s on 16 vCPUs (AMD EPYC).", "Together these used 7.1 vCPU-minutes."]}}